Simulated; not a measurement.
{"formula": "YSc2Te4", "space_group": "Cmcm", "property": "orbital make-up of the electronic states", "method": {"name": "r²SCAN+rVV10, with Löwdin's projections of the states", "program": "our DFT code", "known_error": "In our tests on 61 crystals, our DFT code and VASP agreed within 0.05 eV on a centre and 1 point on a share nine times in ten, but another choice of orbitals often changes a share by 10 to 60% of itself, and typically moves a centre by 0.1 eV, or by 0.3 for an early metal's d and 0.7 for a metal's p."}, "notes": ["Our DFT code projects the states on free atoms' orbitals, made orthogonal by Löwdin's method, and our own script averages over energy, so counts and shares are approximate.", "A shell's centre is the mean energy of the middle 80% of its filled states, over all its element's atoms, and its marks are the means around their 10% and 90% points. Its count includes its share of the bonds, so a formally empty shell has one too.", "Energies are from the Fermi level, and states are counted down to −17 eV. A shell may have gaps between its marks, so its centre is a mean and needn't be a level. Weight in a distant band can pull a mark far out, and the centre too.", "Densities of states are of both spins, and are converged to about 5%, except beside narrow peaks and in dips. Those at the Fermi level are averaged over about 0.1 eV, so beside a steep edge they take in its tail.", "The rest of the states lies in shells that aren't named, such as most elements' outer s, or in no orbital, as between the atoms. Most metals' empty p shells aren't projected on, so their neighbours' counts and shares take in part of that weight.", "The d shells of Y and Sc are wide enough to take in part of the neighbours' states, so their weight in the filled states and at the Fermi level can be too high.", "These states are calculated without spin–orbit coupling, which would split Te 5p."], "caution": "The crystal's structure or ground state is in some doubt; see the notes after the results.", "structure": {"cell": {"a": 4.125, "b": 13.645, "c": 14.361}, "sites": [["Y", "4c", 0, 0.1254, 0.25], ["Sc", "8f", 0, 0.3712, 0.066], ["Te", "4a", 0, 0, 0], ["Te", "4c", 0, 0.4586, 0.25], ["Te", "8f", 0, 0.2741, 0.6177]], "relaxed_in": "r²SCAN+rVV10", "starting_structure": "a calculated one from the Alexandria database"}, "values": {"filled_shells": {"Y 4d": {"electrons_per_atom": 1.9, "centre_eV": null, "lower_mark_eV": null, "upper_mark_eV": -1.8}, "Sc 3d": {"electrons_per_atom": 1.8, "centre_eV": -3.29, "lower_mark_eV": null, "upper_mark_eV": -0.3}, "Te 5s": {"electrons_per_atom": 1.7, "centre_eV": -12.29, "lower_mark_eV": -12.9, "upper_mark_eV": -11.5}, "Te 5p": {"electrons_per_atom": 4.7, "centre_eV": -3.9, "lower_mark_eV": -5.5, "upper_mark_eV": -2.4}}, "states_at_the_fermi_level_per_eV_per_atom": 0.54, "mean_states_per_eV_per_atom_in_ranges_from_the_fermi_level": {"−1.5 to 0 eV": 0.099, "−0.3 to 0 eV": 0.25, "0 to 0.3 eV": 0.79, "0 to 1.5 eV": 1.53}, "shares_at_the_fermi_level_percent": {"Sc 3d": 74, "Y 4d": 11, "Te 5p": 6, "the rest": 8}, "states_at_the_fermi_level_per_eV_per_atom_of_its_element": {"Y 4d": 0.43, "Sc 3d": 1.4, "Te 5s": 0.004, "Te 5p": 0.059}}, "ground_state": {"method": "r²SCAN+rVV10", "program": "our DFT code", "energy_above_hull_meV_per_atom": 57, "magnetic_order": "ferromagnetic", "kind_of_order_is_decided_in_this_method": false}, "notes_on_the_results": {"notes": ["Part of Y 4d lies far down, among the s bands, which pull its lower mark down to −10.3 eV, and can pull its centre too, which comes out at −4.20 eV, so neither is given as a value.", "Part of Sc 3d lies far down, among the s bands, which pull its lower mark down to −7.8 eV, so that isn't given as a value.", "Within 1.5 eV of the Fermi level the density of states, per eV and atom and averaged over about 0.1 eV, is highest (2.25) at +1.15 eV. Within 1.5 eV of the Fermi level it is lowest (0.003) at −1.20 eV.", "The remaining notes are on the crystal's structure and ground state.", "Another structure of this formula, one from Alexandria in space group C2/m, lies 30 meV per atom below the crystal.", "The magnetic order is undecided, since the lowest states are too close to rank with confidence. DFT often gives a metal weak moments that the real one lacks, so this one's may not be real."]}, "run_times": {"this_property": ["Our DFT code, r²SCAN+rVV10 single point with density of states, 3 runs (14 atoms, 1,445-point k-mesh for the density of states, spin-polarised): from 3.8 min (243 k-points) to 10 min (784 k-points) on 16 vCPUs (Intel Xeon), summing to 19 min."]}}